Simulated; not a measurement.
{"formula": "BiAuO2", "space_group": "R-3m", "property": "Bader charges", "method": {"name": "r²SCAN, with Bader's analysis of the density", "program": "our DFT code", "known_error": "In our tests on over 100 crystals, our DFT code's and VASP's mean charges of an element differed by 0.01 e in the median, and by about 0.3 e at most, in perchlorates, where our DFT code's match a calculation with all the electrons."}, "notes": ["A Bader charge is not an oxidation state: in a salt it's usually smaller, and in an alloy it also counts how the atoms share the space.", "Our own script averages the atoms' charges, and gives any maximum of the density on a bond between two like atoms of a non-metal or metalloid to those atoms.", "The values leave out spin–orbit coupling.", "The remaining notes are on the crystal's structure and ground state.", "With spin–orbit coupling a gap in r²SCAN is usually too narrow, so it needn't be nearer the real one than the gap without."], "caution": "The crystal's structure or ground state is in some doubt; see the notes after the results.", "values": {"mean_charges_e": {"Bi": 1.97, "Au": 0.37, "O": -1.17}, "mean_basin_volumes_Å3": {"Bi": 18.6, "Au": 28.0, "O": 13.5}}, "structure": {"cell": {"a": 3.734, "c": 18.3}, "sites": [["Bi", "3a", 0, 0, 0], ["Au", "3b", 0, 0, 0.5], ["O", "6c", 0, 0, 0.3901]], "relaxed_in": "r²SCAN", "starting_structure": "a calculated one from the Alexandria database"}, "ground_state": {"method": "r²SCAN", "program": "our DFT code", "energy_above_hull_meV_per_atom": 140, "magnetic_order": "none"}, "notes_on_the_results": {"notes": ["The remaining notes are on the crystal's structure and ground state.", "Another structure of this formula, one from the Materials Project in space group P2_1/m, lies 91 meV per atom below the crystal.", "In our tests on compounds of Rh, Ir, Pd, Pt or Au with oxygen or a halogen, so narrow a gap in r²SCAN was typically 45 to 65% narrower than HSE06's, which may itself be too wide."]}, "run_times": {"this_property": ["Our DFT code, r²SCAN single point with Bader charges (4 atoms, 500 k-points): 4 s on 4 vCPUs (AMD EPYC)."]}}